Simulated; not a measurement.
{"formula": "Ba2Cu2O5", "space_group": "Pna2_1", "property": "Pockels effect", "method": {"name": "r²SCAN perturbation theory for χ⁽²⁾, the Raman tensors, the Born charges and the vibrations at Γ, in a clamped cell at 0 K and at low optical frequency", "program": "The DFT code, with our own scripts for combining those by Veithen, Gonze and Ghosez's formula", "known_error": "In our tests on three crystals whose gaps in r²SCAN are under 1.5 eV, CdSe's r was 0.9 times the measured one, GaAs's 1.4 times, and CuCl's had the wrong sign."}, "notes": ["r is in Voigt's notation, with x, y and z along a, b and c. Symmetry gives the entries that aren't listed, and all change sign in the inverted crystal.", "Each largest value is over all polarisations of the light and directions of the field. The field's sense, which isn't given, is the one that makes r positive, and its parts' signs follow that.", "A field E changes the refractive index n by −n³rE/2.", "Copper's filled 3d levels lie too high in r²SCAN, which often makes the gap far too narrow, so the electrons' response may be several times too large.", "The remaining notes are on the crystal's structure and ground state.", "In our tests on oxides and fluorides of Cu or Ag that is beyond divalent, the gap in r²SCAN was typically 45 to 65% narrower than HSE06's, which may itself be too wide."], "caution": "The crystal's structure or ground state is in some doubt; see the notes after the results.", "values": {"largest_r_pm_per_V": 5.98, "largest_n3r_pm_per_V": 70.6, "largest_n3r_over_the_permittivity_along_the_field_pm_per_V": 6.68, "of_the_largest_r": {"light_polarised": "along c", "field": "along c", "electrons_part_pm_per_V": 5.16, "ions_part_pm_per_V": 0.82, "clamped_permittivity_along_the_field": 10.6, "vibrations_that_give_most": [{"frequency_cm-1": 141, "part_pm_per_V": 1.37, "kinetic_energy": "36% on Ba, 34% on Cu and 30% on O"}, {"frequency_cm-1": 175, "part_pm_per_V": -0.52, "kinetic_energy": "73% on O, 17% on Cu and 11% on Ba"}, {"frequency_cm-1": 150, "part_pm_per_V": -0.41, "kinetic_energy": "45% on Cu, 33% on Ba and 22% on O"}]}, "r_pm_per_V": {"r33": 5.98, "r23": 0.37, "r42": 0.25, "r51": -0.25, "r13": 0.1}, "electrons_parts_pm_per_V": {"r33": 5.16, "r23": 0.15, "r42": 0.1, "r51": -0.04, "r13": -0.03}, "ions_parts_pm_per_V": {"r33": 0.82, "r23": 0.22, "r42": 0.15, "r51": -0.21, "r13": 0.14}, "refractive_indices_for_light_polarised": {"along a": 2.563, "along b": 1.913, "along c": 2.276}}, "structure": {"cell": {"a": 10.596, "b": 4.125, "c": 13.91}, "sites": [["Ba", "4a", 0.0434, 0.1818, 0], ["Ba", "4a", 0.2088, 0.171, 0.3227], ["Cu", "4a", 0.0126, 0.3406, 0.708], ["Cu", "4a", 0.2346, 0.1569, 0.6188], ["O", "4a", 0.044, 0.6642, 0.331], ["O", "4a", 0.0819, 0.3274, 0.5865], ["O", "4a", 0.1255, 0.4425, 0.1624], ["O", "4a", 0.164, 0.1617, 0.7405], ["O", "4a", 0.2085, 0.672, 0.9964]], "relaxed_in": "r²SCAN", "starting_structure": "a calculated one from the Materials Project"}, "ground_state": {"method": "r²SCAN", "program": "dft", "energy_above_hull_meV_per_atom": 28, "magnetic_order": "none"}, "notes_on_the_results": {"notes": ["The electrons' response keeps r²SCAN's own gap, which is about 1.3 eV on its k-mesh, though a mesh can miss the band edges. The cell is clamped, as above its acoustic resonances, so the part that a piezoelectric strain adds is left out.", "The product n³r is largest for about the same light and field as r.", "The ratio of n³r to the clamped permittivity along the field is largest for about the same light and field as r.", "The remaining notes are on the crystal's structure and ground state.", "Learned potentials relaxed some other structures of this formula and put them higher, and DFT didn't calculate them, so one may still be lower."]}, "run_times": {"this_property": ["r²SCAN DFPT Raman tensors and χ⁽²⁾ with their ground state (36 atoms, 36 k-points, further k-points of its own for the field's response): 9.1 min on 16 vCPUs (Intel Xeon).", "r²SCAN DFPT Γ-point phonons, permittivity and Born charges with their ground state (36 atoms, 48 k-points, further k-points of its own for the field's response): 4.2 min on 16 vCPUs (AMD EPYC).", "Together these used 3.6 vCPU-hours."]}}